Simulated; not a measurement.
{"formula": "C11H9Br3Cu2N2O2", "space_group": "P-1", "property": "relaxed structure and formation energy", "method": {"name": "r²SCAN+rVV10", "program": "dft", "known_error": "On molecular and organic crystals with hydrogen in our tests, none with a Hubbard U, it put 14 formation energies 0.1 eV per atom below their measured enthalpies, and made volumes 5% too small, on average. Its competing phases and elements may have used any of our builds. Put on one zero, their energies agreed within 0.13 meV per atom in nine of ten, but about one magnetic run in fifty ended in another state."}, "notes": ["The hull is built from a list of measured and predicted phases of these elements, in the same method. Most of those were relaxed by a learned potential and then loosely by DFT, which in a few left the potential's cell as it was.", "In our tests the cohesive energies of 22 transition metals missed by 0.4 eV per atom on average, and a compound carries its elements' errors in proportion.", "The formation energy leaves out zero-point energy, which matters with so much hydrogen.", "The cohesive energy is relative to free atoms, and not to free molecules.", "An organic compound can lie far above the hull and still keep, since its bonds change only over high barriers.", "The groups are judged by their atoms' distances, and leave out bonds to metals.", "A label such as N1 counts that element's sites, in the structure's order.", "The formation energy is relative to N₂ molecules, H₂ molecules, fcc Cu, graphite, O₂ molecules and solid Br₂.", "Our list of phases has no other structure of this formula, so none was compared.", "r²SCAN binds monovalent Cu in oxides too weakly against divalent Cu and the metal, by about 0.1 eV for each Cu atom in our test against measurement. So it makes Cu₂O unstable against CuO and Cu, though the real one is stable. r²SCAN binds monovalent Cu in halides too weakly against divalent Cu and the metal, by 0.3 to 0.5 eV for each Cu atom in our tests against measurement. So it makes the real CuCl, CuBr and CuI unstable, and halides with less Cu too stable.", "Without a U, the gap in r²SCAN+rVV10 of a compound with moments on an open d shell can be several times too narrow.", "r²SCAN+rVV10 can choose the wrong magnetic order, or give one to a crystal that really has none."], "caution": "Some of these results are doubtful; see the notes after them.", "structure": {"cell": {"a": 8.773, "b": 9.596, "c": 10.014, "alpha": 73.37, "beta": 70.52, "gamma": 63.53}, "sites": [["N", "2i", 0.0791, 0.2625, 0.3442], ["N", "2i", 0.3821, 0.8765, 0.867], ["H", "2i", 0.0708, 0.2911, 0.68], ["H", "2i", 0.0824, 0.7335, 0.0807], ["H", "2i", 0.1749, 0.6998, 0.6413], ["H", "2i", 0.1761, 0.9546, 0.0389], ["H", "2i", 0.2395, 0.532, 0.3119], ["H", "2i", 0.2522, 0.5269, 0.921], ["H", "2i", 0.2849, 0.4074, 0.6564], ["H", "2i", 0.4961, 0.5625, 0.7175], ["H", "2i", 0.5023, 0.1293, 0.4976], ["Cu", "2i", 0.1729, 0.0315, 0.3589], ["Cu", "2i", 0.4657, 0.0481, 0.8206], ["C", "2i", 0.0283, 0.4168, 0.6758], ["C", "2i", 0.0888, 0.6421, 0.6527], ["C", "2i", 0.1477, 0.4808, 0.6621], ["C", "2i", 0.1456, 0.4839, 0.3205], ["C", "2i", 0.1957, 0.3227, 0.3318], ["C", "2i", 0.1953, 0.7386, 0.9957], ["C", "2i", 0.2454, 0.8628, 0.9726], ["C", "2i", 0.2883, 0.6258, 0.906], ["C", "2i", 0.3796, 0.2009, 0.3443], ["C", "2i", 0.4268, 0.6434, 0.7941], ["C", "2i", 0.472, 0.7695, 0.7782], ["O", "2i", 0.3904, 0.0499, 0.3488], ["O", "2i", 0.3951, 0.2142, 0.4751], ["Br", "2i", 0.0746, 0.9995, 0.6582], ["Br", "2i", 0.2665, 0.1968, 0.0018], ["Br", "2i", 0.3799, 0.7719, 0.2956]], "relaxed_in": "r²SCAN+rVV10", "before_relaxation": {"source": "a measured one from the Crystallography Open Database", "space_group": "P-1", "cell": {"a": 8.771, "b": 9.602, "c": 10.184, "alpha": 73.71, "beta": 70.85, "gamma": 63.93}, "sites": [["N", "2i", 0.0797, 0.266, 0.3438], ["N", "2i", 0.3822, 0.8719, 0.8672], ["H", "2i", 0.0603, 0.3051, 0.6801], ["H", "2i", 0.1002, 0.7232, 0.0667], ["H", "2i", 0.1702, 0.6812, 0.6426], ["H", "2i", 0.1818, 0.9345, 0.031], ["H", "2i", 0.233, 0.5274, 0.312], ["H", "2i", 0.26, 0.5328, 0.9187], ["H", "2i", 0.2641, 0.4106, 0.6575], ["H", "2i", 0.4884, 0.5661, 0.7305], ["H", "2i", 0.4973, 0.1487, 0.4832], ["Cu", "2i", 0.1719, 0.0346, 0.3588], ["Cu", "2i", 0.4663, 0.0441, 0.8226], ["C", "2i", 0.0248, 0.4151, 0.6739], ["C", "2i", 0.088, 0.6375, 0.6519], ["C", "2i", 0.1449, 0.4767, 0.6606], ["C", "2i", 0.1488, 0.4859, 0.3217], ["C", "2i", 0.1973, 0.3257, 0.3317], ["C", "2i", 0.1966, 0.7321, 0.9924], ["C", "2i", 0.246, 0.8573, 0.9709], ["C", "2i", 0.2897, 0.6209, 0.9042], ["C", "2i", 0.3808, 0.2034, 0.3412], ["C", "2i", 0.4263, 0.639, 0.7948], ["C", "2i", 0.4717, 0.7649, 0.7798], ["O", "2i", 0.3899, 0.0541, 0.3425], ["O", "2i", 0.3995, 0.2145, 0.4698], ["Br", "2i", 0.0796, 0.9948, 0.6526], ["Br", "2i", 0.2697, 0.1901, 0.002], ["Br", "2i", 0.3785, 0.777, 0.2927]]}}, "values": {"formation_energy_eV_per_atom": -0.199, "energy_above_hull_meV_per_atom": 237, "cohesive_energy_eV_per_atom": 4.81, "band_gap_eV": 1.19, "gap_is_direct": false, "least_direct_gap_eV": 1.22, "density_g_per_cm3": 2.69, "volume_Å3_per_atom": 12.1, "magnetic_order": "ferromagnetic", "kind_of_order_is_decided_in_this_method": false, "net_moment_μB_per_formula_unit": 2.0, "covalent_groups_of_non_metals_per_formula_unit": {"C11H9N2O2": 1}, "dimensions_of_bonding": 0, "is_polar": false, "nearest_neighbours_Å": {"H–O": 0.98, "H–C": 1.08, "N–C": 1.34, "C–O": 1.4, "Cu–O": 1.94, "Cu–Br": 2.35}, "neighbours": {"N1 and N2": "2 C at 1.34 Å (120° apart) and 1 Cu at 1.97 Å", "H1, H2, H3, H4, H5, H6, H7 and H8": "1 C at 1.08 to 1.09 Å", "H9": "1 O at 0.98 Å, facing 1 O at 2.05 Å (O–H···O 146°)", "Cu1": "1 O at 1.96 Å, 1 N at 1.97 Å (O–Cu–N 82°) and 3 Br (1 at 2.38, 1 at 2.45 and 1 at 2.79 Å) [distorted CuONBr₃ square pyramid]", "Cu2": "1 O at 1.94 Å, 1 N at 1.97 Å (O–Cu–N 82°), 3 Br (1 at 2.35, 1 at 2.46 and 1 at 3.11 Å) and 1 Cu at 2.95 Å", "C1, C3, C4, C6, C8 and C10": "1 H at 1.08 to 1.09 Å and 2 C at 1.38 to 1.39 Å (C–C–C 119°)", "C2 and C7": "1 H at 1.08 Å, 1 N at 1.34 Å and 1 C at 1.38 Å (N–C–C 122°)", "C5 and C11": "1 N at 1.34 Å and 2 C at 1.39 to 1.53 Å", "C9": "2 O at 1.40 and 1.41 Å and 2 C at 1.53 Å", "O1": "1 C at 1.40 Å and 2 Cu at 1.94 and 1.96 Å", "O2": "1 H at 0.98 Å and 1 C at 1.41 Å", "Br1 and Br2": "2 Cu (1 at 2.35 to 2.38 and 1 at 2.79 to 3.11 Å) (82 to 86° apart)", "Br3": "2 Cu at 2.45 and 2.46 Å (74° apart)"}, "shortest_distances_of_other_pairs_Å": {"Cu–C": 2.8}, "lowest_mixture_of_other_formulas": [{"formula": "NH4Br", "space_group": "P-43m", "share_of_atoms": 0.414, "formation_energy_eV_per_atom": -0.6, "structure_is_from": "the Materials Project"}, {"formula": "C", "share_of_atoms": 0.353}, {"formula": "CO2", "space_group": "Pa-3", "share_of_atoms": 0.078, "formation_energy_eV_per_atom": -1.384, "structure_is_from": "the Materials Project"}, {"formula": "Cu3Br4", "space_group": "P-43m", "share_of_atoms": 0.06, "formation_energy_eV_per_atom": -0.405, "structure_is_from": "OQMD"}, {"formula": "H2O", "space_group": "R-3", "share_of_atoms": 0.052, "formation_energy_eV_per_atom": -1.067, "structure_is_from": "the Materials Project"}, {"formula": "Cu", "share_of_atoms": 0.043}], "energy_above_that_mixture_meV_per_atom": 237}, "measured": ["Measured at 100 K: a = 8.771 Å, b = 9.602 Å, c = 10.184 Å, α = 73.71°, β = 70.85° and γ = 63.93° (Zeller et al., Acta Crystallographica E, 2008; COD 2219318). The relaxed volume is 2.3% smaller. In the measured cell, the relaxed fractional coordinates put every atom but H within 0.08 Å of its measured place, and every H within 0.21 Å. A measured place of H is often rough, above all where it was found with X-rays, which hardly see H and put it too near the atom that it is bonded to."], "notes_on_the_results": {"notes": ["DFT reaches this structure both by itself and after a learned potential has taken the relaxation's first steps. No distortion of lower symmetry was looked for, except any that an order of spins or orbitals brings, so the crystal may be unstable against one.", "Another state ties with parallel spins, which are shown by convention.", "Through its 1 N, 1 O and 3 Br, each Cu shares edges with 2 Cu. That count leaves out C.", "The strongest bonds, judged by their lengths, form separate Cu₄C₂₂O₄N₄H₁₈Br₆ groups, and the shortest contact between those is H–O at 2.05 Å. Between atoms other than H it is O–O at 2.91 Å.", "The magnetic order is undecided, since the lowest states are too close to rank with confidence.", "The gap depends on the order: in r²SCAN+rVV10 and on the same k-points, another state, with opposed spins and no net moment, has a gap that is 0.11 eV wider.", "The band gap is indirect, from the zone-boundary point k = (0.5, 0, 0) to Γ. Both edges of the gap belong to the minority spin. The least direct gap within one spin lies at Γ. Here k is in the reciprocal axes of the conventional cell."]}, "run_times": {"relaxation_and_ground_state": ["The learned potential PET-MAD, first guess at the structure, which DFT may not use (58 atoms): 35 s on 4 vCPUs (AMD EPYC).", "r²SCAN+rVV10 single point, 44 runs: from 7 s (58 atoms, 12 k-points, light settings) to 37 s (116 atoms, 6 k-points, spin-polarised, light settings) on 16 vCPUs, summing to 17 min.", "r²SCAN+rVV10 relaxation, 6 runs (spin-polarised): from 39 s (58 atoms, 60 k-points, 2 steps) to 2.1 min (116 atoms, 40 k-points, 2 steps) on 16 vCPUs, summing to 8.6 min.", "r²SCAN+rVV10 single point with band energies, 2 runs (58 atoms, 80 k-points, spin-polarised): 89 s (bands at 38 k-points) and 2.8 min (bands at 70 k-points) on 16 vCPUs (Intel Xeon).", "Together these used 7.9 vCPU-hours."]}}